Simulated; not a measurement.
{"formula": "Fe2WAl", "space_group": "P4/mmm", "property": "magnetocrystalline anisotropy and orbital moments", "method": {"name": "r²SCAN with spin–orbit coupling, in the projected form, by second variation, summed by tetrahedra, without the spins' canting", "program": "dft", "known_error": "On 20 ferromagnetic metals in our tests, given their measured structures and orders, it had the measured easy direction for 16 and the anisotropy constant within a factor of two for 10, but another order can reverse its sign. r²SCAN has no unique form for spins that can tilt. On 60 random magnets with small cells, in the DFT code but with smearing, older PAW data and coarser k-meshes, the spin–orbit part in its multicollinear form, which we trust less, differed from the projected form's by a median of 21%, and had the other sign for 6."}, "notes": ["With so heavy an element, second variation can be a third off a self-consistent result.", "The anisotropy is for 0 K, and includes the dipolar energy. We haven't tested the orbital moments against measurements.", "The remaining notes are on the crystal's structure and ground state.", "r²SCAN puts the magnetic metals Cr, Fe and Co too low in energy beside many of their compounds, so one that has been made can seem unstable, most of all where that element is among its competing phases.", "r²SCAN can give a metal moments that are too large, or that the real one lacks, and can choose the wrong order."], "caution": "The crystal's structure or ground state is in some doubt; see the notes after the results.", "values": {"anisotropy_constant_MJ_per_m3": -3.88, "anisotropy_energy_meV_per_magnetic_atom": -0.64, "easy_plane_at_right_angles_to": "c", "direction_is_clear_of_the_k_point_error": true, "orbital_moments_μB": {"spins along c": {"Fe": 0.084}, "spins along a": {"Fe": 0.086}}}, "structure": {"cell": {"a": 4.156, "c": 3.078}, "sites": [["Fe", "2e", 0, 0.5, 0.5], ["W", "1a", 0, 0, 0], ["Al", "1c", 0.5, 0.5, 0]], "relaxed_in": "r²SCAN", "starting_structure": "a calculated one from the Open Quantum Materials Database"}, "ground_state": {"method": "r²SCAN", "program": "dft", "energy_above_hull_meV_per_atom": 136, "magnetic_order": "antiferromagnetic"}, "notes_on_the_results": {"notes": ["In the calculated order, spins are parallel out to 2.94 Å, and opposed in all of the Fe–Fe pairs at 3.08 Å and in none at 4.16 Å. The real crystal's pattern can be another.", "Spin–orbit coupling is added to the collinear state by second variation. In r²SCAN the spin moments within atomic spheres are Fe ±2.49 μB.", "The spins lie in the plane at right angles to c. Along c they cost 0.64 meV per magnetic atom more, so K = −3.88 MJ/m³, to within about 0.16 from the k-points and how they are summed.", "In meV per magnetic atom, the energy along a less that along c is made of −0.53 from spin–orbit coupling in second variation with smearing, −0.03 from removing the smearing and −0.08 from the dipolar fields between the atoms (without a sample's shape). Half the change in each element's spin–orbit energy is Fe +0.20, W −0.80, Al +0.01. That splits what two elements cause together equally between them, and would add up to the first part if second order were exact.", "Orbital moments are means over a site's atoms, projected on orthogonalised (Löwdin) atomic orbitals, in second variation, and positive where parallel to the atom's spin.", "The dipolar part is summed over the spin density of the run without spin–orbit coupling. It leaves out each atom's field on itself, taking an atom to be all the points that lie nearest to it.", "In its projected form, r²SCAN sees the spin density only along the direction that is being tested, so a tilt of the spins away from that direction has no exchange field. Symmetry lets the spins cant when they lie along some of these directions. The projected form leaves out the energy of that canting, which can exceed the whole anisotropy, and reverse its sign.", "The finest k-mesh has 3,456 points. The directions' energies are summed on it by tetrahedra, which have no smearing but converge more slowly with the k-mesh. The density, the spin and orbital moments and the elements' shares have a Gaussian smearing of 0.1 eV. The PAW data and the cutoff, of 561 eV, are the defaults of the DFT code.", "The remaining notes are on the crystal's structure and ground state.", "Another structure of this formula, one from the Materials Project in space group Fm-3m, lies 72 meV per atom below the crystal."]}, "run_times": {"this_property": ["r²SCAN single point (8 atoms, 432 k-points, spin-polarised): 36 s on 4 vCPUs (Intel Xeon).", "NumPy and SciPy, dipolar sum over the spin density: 6 s on 4 vCPUs (Intel Xeon).", "r²SCAN single point with force-theorem magnetic anisotropy, continued from the converged state (8 atoms, 432 k-points, 3,456-point k-mesh for the non-self-consistent bands, spin-polarised): 6.1 min on 4 vCPUs (Intel Xeon).", "Together these used 27 vCPU-minutes."]}}